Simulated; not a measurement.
{"property": "formation energy and charge levels of a defect in a 2D semiconductor or insulator", "host": "monolayer HfSe₂ (1T)", "formula": "HfSe2", "defect": "an adatom of O", "symbol": "O_ad", "series": ["Adatoms on monolayer HfSe₂, with what is put in changing", "Monolayers with O as an adatom, with the host changing"], "method": "Plane-wave PAW DFT in our DFT code, on a free-standing monolayer that repeats only in its plane, with no symmetry and no vibrations. r²SCAN+rVV10 made 85 rough relaxations in a cell of 36 sites at one k-point, from different sites, remade bonds, random moves and net spins, and from the lowest neutral shapes among 120 relaxations in the learned potential PET-MAD and in another. r²SCAN+rVV10 relaxed the lowest few at each charge in the main cell of 108 sites at Γ, and HSE06, which has no dispersion here, relaxed the lowest few of those, and each charge's shape at the next. r²SCAN+rVV10 also tried HSE06's lowest. rev-vdW-DF2 relaxed only r²SCAN+rVV10's lowest, or failing that HSE06's. Each of these three functionals has its own lattice, which is held. Forces were brought under 0.025 eV/Å. The charges from −2 to +2 were tried. The screened hybrid is a single point on HSE06's structure. It is r²SCAN with a share of exact exchange that follows the sheet's calculated screening, from 8% at short range to 100% at long range. Spin–orbit coupling is only in the values that name it, which are single points with any moment along the normal. Each listed charge's lowest state in the main cell was tested by our DFT code's search for lower electronic states. A charged cell is corrected to a lone defect by our own form of the dielectric-slab correction (after Komsa and others, Phys. Rev. X 4, 031044), with r²SCAN+rVV10's static polarisabilities and the far atoms' potentials.", "lab_check_and_known_error": "This kind missed its lab check for levels, sites and ionisation energies, and passed it for the type of doping. The levels were measured by tunnelling in Mo and W dichalcogenides on substrates, while these sheets are free, and are themselves uncertain by 0.1 to 0.35 eV. With spin–orbit shifts added, HSE06's one-electron levels missed 21 measured depths by 0.30 eV on average (14% of the gap, against a mark of 10%), mostly by being shallower, and ordered 87% of clearly different pairs rightly. Its charge transition levels missed 12 by 0.29 eV (15%), the screened hybrid's by 0.27 (14%), and both ordered only 55% rightly. HSE06 had the measured type of doping in 24 of 26 cases, and the site, shape or spin in 10 of 14, some of them measured on thicker crystals, and two hosts' ionisation energies missed by 3% on average. Before doubtful measurements were set aside those were 25 of 29, 10 of 15 and, for three hosts, 6%. No formation energy was checked against a measurement. In r²SCAN+rVV10, and mostly in Mo and W dichalcogenides, a cell about twice as large moved formation energies and levels by 0.02 eV on average (under 1% of the mean energy or gap), though a shallow carrier's can move by 0.2. In that functional VASP repeated 49 formation energies to 0.02 eV on average (0.7% of their mean size), and 99 levels to under 0.01 eV (0.3% of the gap). In 59 cases from across this kind, a search with three times the starts found an HSE06 state that was over 0.1 eV lower (4% of a typical gap) at 10 of 195 charges, by up to 0.85 eV, though at none in a Mo or W dichalcogenide.", "definitions": "A defect counts as named while its guests stay near their sites and no other atom leaves its own by most of a bond. Other defects of the same atoms, such as swaps, weren't searched in full. Charge transition levels are thermodynamic, between the lowest shapes and spins found at each charge, and include the weakly screened energy of charging a sheet in vacuum. Of the band gaps, only the screened hybrid's and G₀W₀'s have that energy too, so a level just beyond another method's edge (a negative depth) can be inside a free sheet's gap. The screened hybrid's depths can be a few tenths of an eV too large, as its gap is mostly wider than G₀W₀'s and lacks spin–orbit coupling. A substrate or a dielectric would narrow the gap, and make donors and acceptors shallower. A carrier spreads over the cell if its mean weight on the outer half of the atoms is over 60% of that on all. A charge that is only such a carrier isn't counted, and a method that doesn't hold a charge has no value for its levels. A defect that is positive at mid-gap acts as a donor, and one that is negative as an acceptor, while a neutral one may still be a deep trap. There two charges are given where a level lies within 0.1 eV, and a neutral defect's spread carrier counts as given up. The screening length is 2π times the in-plane polarisability. One-electron levels are Kohn–Sham eigenvalues above that method's valence band, aligned by the far atoms with no charge correction. They're among the ten bands on either side of the last filled one, less those that spread over the cell. Without spin or spin–orbit coupling each holds two electrons. HSE06's solid reservoirs have r²SCAN+rVV10's cells, which are scaled to its own minimum unless they hold layers, chains or molecules. In a limit that is rich in one of the host's elements, the monolayer sets the other's, and no further compound is considered. A method in which the monolayer is unstable against its elements has no such limits. Heights count from the bent sheet, and nearest atoms are in Å from the defect's middle, with z along the normal. Moments are Hirshfeld's. A small v is a vacancy.", "notes": ["The neutral bridging form wouldn't last. ", "In HSE06 neutral O_ad is metastable, since the same atoms are lower as another defect, which is described at the end. No barrier between them was calculated, and no other neutral value is of that form.", "At the charge +2, r²SCAN+rVV10 didn't hold a further hole at the defect.", "At the charge +1, HSE06 didn't hold a further hole at the defect.", "At the charge 0, r²SCAN+rVV10's structure isn't a minimum, so that method's values and those of the runs that start from it are left out.", "At the charge -1, HSE06 didn't hold a further electron at the defect."], "host_values": {"lattice_constants_Å": {"HSE06": [3.771], "r²SCAN+rVV10": [3.755], "rev-vdW-DF2": [3.75]}, "bonds_in_HSE06_Å": {"Hf–Se": [2.68]}, "band_gap_eV": {"HSE06": 1.36, "screened hybrid": 2.06, "r²SCAN+rVV10": 0.95, "rev-vdW-DF2": 0.57, "r²SCAN+rVV10 with spin–orbit coupling": 0.78, "G₀W₀ from r²SCAN, on HSE06's structure": 2.03}, "valence_band_from_the_vacuum_eV": {"HSE06": -6.14, "screened hybrid": -6.49, "r²SCAN+rVV10": -5.9, "rev-vdW-DF2": -5.69, "r²SCAN+rVV10 with spin–orbit coupling": -5.71}, "static_screening_length_in_r²SCAN+rVV10_Å": 133.8, "formation_energy_eV_per_formula_unit": {"HSE06": -4.65, "r²SCAN+rVV10": -4.4, "rev-vdW-DF2": -3.82}}, "formation_energy_when_neutral_eV": {"caution": "Some of these results are doubtful; see the notes after them.", "from O₂ gas": {"HSE06": -0.63}, "notes_on_the_results": {"caution": ["At the charge 0 the same atoms were 1.2 eV lower as another defect, in HSE06, which isn't counted."]}}, "energy_released_as_the_free_neutral_atom_joins_the_sheet_eV": {"HSE06": 3.35}, "charge_with_the_Fermi_level_at_mid_gap": {"HSE06": "0", "screened hybrid": "0"}, "charges_stable_within_the_gap": {"HSE06": [0], "screened hybrid": [0, -2]}, "charge_transition_levels": [{"transition": "(0/-2)", "caution": "Some of these results are doubtful; see the notes after them.", "from_the_vacuum_eV": {"HSE06": -4.59, "screened hybrid": -4.68}, "above_the_valence_band_eV": {"HSE06": 1.54, "screened hybrid": 1.81}, "below_the_conduction_band_eV": {"HSE06": -0.18, "screened hybrid": 0.24}, "notes_on_the_results": {"caution": ["At the charge 0 the same atoms were 1.2 eV lower as another defect, in HSE06, which isn't counted. At the charge -2 the same atoms were 2.0 eV lower as another defect, in r²SCAN+rVV10's rough search, which isn't counted. In the screened hybrid the two carriers come together (negative U), as no stable state was found at the charge -1."]}}], "agreement_of_the_methods": "HSE06 and screened hybrid agree on its charge at mid-gap. From the vacuum, the 2 functionals' (0/-2) levels span 0.09 eV, or 7% of HSE06's gap.", "states": [{"charge": 0, "method": "HSE06", "net_spin_μB": 0, "structure": "One O lies 0.08 Å beyond the sheet's outer plane of atoms, bridging two atoms, with 1 Se at 1.79 Å and 1 Hf at 1.90 Å. Of the host's atoms, these have drawn apart: Hf–Se from 2.68 to 3.51 Å. The sheet bends by 0.2 Å across the cell.", "Bader_charges_e": ["O -1.17"], "one_electron_levels_in_the_gap_eV": {"HSE06": []}, "nearest_atoms": ["O 0.00 0.00 1.83", "Se -1.54 -0.89 2.07", "Hf 1.18 0.68 0.51", "Se 3.19 -0.49 1.79", "Se 1.17 3.01 1.79", "Hf -0.89 -2.74 0.14", "Hf -2.81 0.60 0.14", "Se 1.00 -1.45 -1.20", "Se -0.76 1.60 -1.20", "Se 1.01 -3.75 1.72", "Se -2.74 2.75 1.72"], "next_states_found": [{"higher_by_eV": {"HSE06": 2.0}, "net_spin_μB": 0, "structure": "One O lies 1.58 Å beyond the sheet's outer plane of atoms, in line with a site of Se along the normal, with 1 Se at 1.67 Å."}]}, {"charge": -2, "method": "HSE06", "net_spin_μB": 0, "structure": "One Hf lies 1.19 Å along the normal from a site of Hf, with 1 O at 1.77 Å, 6 Se at 2.72 (×3) and 3.22 (×3) Å and 6 Hf at 3.93 Å. One O lies 1.40 Å beyond the sheet's outer plane of atoms, in line with a site of Hf along the normal, with 1 Hf at 1.77 Å. The sheet bends by 0.3 Å across the cell.", "Bader_charges_e": ["Hf +2.16", "O -1.06"], "one_electron_levels_in_the_gap_eV": {"HSE06": [], "r²SCAN+rVV10 with spin–orbit coupling": []}, "charge_correction_eV": 1.93, "nearest_atoms": ["Hf 0.00 0.00 1.50", "O 0.00 0.00 3.27", "Se 1.74 1.00 -1.01", "Se 0.00 -2.01 -1.01", "Se -1.74 1.00 -1.01", "Se 0.00 2.67 2.02", "Se 2.31 -1.33 2.02", "Se -2.31 -1.33 2.02", "Hf 3.73 0.00 0.26", "Hf 1.87 -3.22 0.26", "Hf 1.86 3.23 0.26", "Hf -1.86 3.23 0.26", "Hf -1.86 -3.22 0.26", "Hf -3.72 0.00 0.26"]}], "the_same_neutral_atoms_as_another_defect": {"lower_by_eV": {"HSE06": 1.2}, "method": "HSE06", "net_spin_μB": 0, "structure": "One Se lies 0.60 Å beyond the sheet's outer plane of atoms, with 1 Se at 2.35 Å and 2 Hf at 2.71 and 2.77 Å. One Se lies 0.56 Å outwards and 0.97 Å sideways from a site of Se, with 1 Se at 2.35 Å and 2 Hf at 2.74 Å. From it, that site's other neighbours are 1 Hf at 4.06 Å. One O lies 0.99 Å inwards and 0.17 Å sideways from a site of Se, with 3 Hf at 2.08 and 2.10 (×2) Å. Those two sites are 3.77 Å apart, in one plane of atoms. Of the host's atoms, these have drawn together: Hf–Hf from 3.77 to 3.42 Å. The sheet bends by 0.2 Å across the cell."}, "run_times": ["r²SCAN+rVV10 single point in our DFT code (36 atoms): 17 s on 4 vCPUs (AMD EPYC).", "r²SCAN+rVV10 rough relaxations of the search, up to eight in turn, in our DFT code, 16 runs (37 atoms): 155 to 2,654 s each on 4 vCPUs (AMD EPYC, Intel Xeon).", "relaxations with a learned potential, and not DFT (37 atoms): 3 s on one shared H100.", "relaxations with the learned potential PET-MAD, and not DFT (37 atoms): 87 s on 16 vCPUs (AMD EPYC).", "r²SCAN+rVV10 single point in our DFT code, 4 runs (108 to 109 atoms): 71 to 139 s each on 16 vCPUs (AMD EPYC).", "r²SCAN+rVV10 relaxation in our DFT code, 9 runs (109 atoms): 161 to 1,793 s each on 16 vCPUs (AMD EPYC, AMD EPYC 9755, Intel Xeon).", "HSE06 single point in our DFT code (108 atoms): 19 s on one H100.", "HSE06 relaxation in our DFT code, 3 runs (109 atoms): 17 to 20 s each on one H200.", "HSE06 relaxation in our DFT code, 2 runs (109 atoms): 1,182 to 1,483 s each on 16 vCPUs (AMD EPYC, Intel Xeon).", "r²SCAN+rVV10 search for a lower electronic state in our DFT code, 2 runs (109 atoms): 419 to 556 s each on 16 vCPUs (AMD EPYC, Intel Xeon).", "HSE06 search for a lower electronic state in our DFT code, 2 runs (109 atoms): 79 to 81 s each on one H200.", "HSE06 relaxation in our DFT code, 2 runs (109 atoms): 37 to 45 s each on one H100.", "HSE06 relaxation in our DFT code, in which at least one calculation stopped for want of memory (109 atoms): 5,307 s on 16 vCPUs (AMD EPYC).", "HSE06 relaxation in our DFT code (109 atoms): 3,763 s on 60 vCPUs (AMD EPYC).", "r²SCAN+rVV10 search for a lower electronic state in our DFT code, in which at least one calculation stopped for want of memory (109 atoms): 363 s on 16 vCPUs (AMD EPYC).", "r²SCAN+rVV10 search for a lower electronic state in our DFT code (109 atoms): 17 s on one H200.", "screened hybrid single point in our DFT code (108 atoms): 45 s on one H200.", "screened hybrid single point with a search for a lower electronic state in our DFT code (109 atoms): 84 s on one H200.", "rev-vdW-DF2 single point in our DFT code (108 atoms): 130 s on 16 vCPUs (AMD EPYC).", "rev-vdW-DF2 relaxation with a search for a lower electronic state in our DFT code, 2 runs (109 atoms): 333 to 379 s each on 16 vCPUs (AMD EPYC, Intel Xeon).", "r²SCAN+rVV10 spin–orbit single point in our DFT code (108 atoms): 25 s on one H200.", "r²SCAN+rVV10 spin–orbit single point with a search for a lower electronic state in our DFT code (109 atoms): 29 s on one H200.", "HSE06 search for a lower electronic state in our DFT code (109 atoms): 109 s on one H100.", "screened hybrid single point with a search for a lower electronic state in our DFT code (109 atoms): 91 s on one H100.", "r²SCAN+rVV10 spin–orbit single point with a search for a lower electronic state in our DFT code (109 atoms): 36 s on one H100."]}